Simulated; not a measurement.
{"formula": "TaBr2Cl2", "space_group": "Immm", "property": "orbital make-up of the electronic states", "method": {"name": "r²SCAN+rVV10, with Löwdin's projections of the states", "program": "our DFT code", "known_error": "In our tests on 61 crystals, our DFT code and VASP agreed within 0.05 eV on a centre and 1 point on a share nine times in ten, but another choice of orbitals often changes a share by 10 to 60% of itself, and typically moves a centre by 0.1 eV, or by 0.3 for an early metal's d and 0.7 for a metal's p."}, "notes": ["Our DFT code projects the states on free atoms' orbitals, made orthogonal by Löwdin's method, and our own script averages over energy, so counts and shares are approximate.", "A shell's centre is the mean energy of the middle 80% of its filled states, over all its element's atoms, and its marks are the means around their 10% and 90% points. Its count includes its share of the bonds, so a formally empty shell has one too.", "Energies are from the valence-band top, and states are counted down to −17 eV. A shell may have gaps between its marks, so its centre is a mean and needn't be a level. Weight in a distant band can pull a mark far out, and the centre too.", "The shares of the highest filled and the lowest empty state are means over any states that are degenerate with them. Those within 0.3 eV can differ, since a flatter band nearby can outweigh that state.", "The rest of the states lies in shells that aren't named, such as most elements' outer s, or in no orbital, as between the atoms. Most metals' empty p shells aren't projected on, so their neighbours' counts and shares take in part of that weight.", "These states are calculated without spin–orbit coupling, which would split Br 4p and Ta 5d.", "The remaining notes are on the crystal's structure and ground state.", "The gap of a halide in r²SCAN+rVV10 is typically 25 to 35% too narrow, by our tests."], "values": {"filled_shells": {"Ta 5d": {"electrons_per_atom": 3.6, "centre_eV": null, "lower_mark_eV": null, "upper_mark_eV": 0.0}, "Br 4p": {"electrons_per_atom": 5.2, "centre_eV": -3.15, "lower_mark_eV": -5.0, "upper_mark_eV": -1.4}, "Cl 3p": {"electrons_per_atom": 5.3, "centre_eV": -3.04, "lower_mark_eV": -4.8, "upper_mark_eV": -1.6}}, "shares_within_0.3_eV_of_the_valence_band_top_percent": {"Ta 5d": 79, "Br 4p": 16, "Cl 3p": 1, "the rest": 4}, "shares_within_0.3_eV_of_the_conduction_band_bottom_percent": {"Ta 5d": 67, "Cl 3p": 19, "Br 4p": 10, "the rest": 4}, "shares_of_the_highest_filled_state_percent": {"Ta 5d": 77, "Br 4p": 17, "Cl 3p": 1, "the rest": 4}, "shares_of_the_lowest_empty_state_percent": {"Ta 5d": 68, "Cl 3p": 18, "Br 4p": 10, "the rest": 4}}, "structure": {"cell": {"a": 7.018, "b": 8.089, "c": 9.356}, "sites": [["Ta", "4e", 0.2145, 0, 0], ["Br", "4i", 0, 0, 0.2214], ["Br", "4j", 0.5, 0, 0.1905], ["Cl", "8n", 0.2404, 0.2844, 0]], "relaxed_in": "r²SCAN+rVV10", "starting_structure": "a calculated one from the Alexandria database"}, "ground_state": {"method": "r²SCAN+rVV10", "program": "our DFT code", "energy_above_hull_meV_per_atom": 0, "magnetic_order": "none"}, "notes_on_the_results": {"notes": ["Part of Ta 5d lies far down, among the s bands, which pull its lower mark down to −10.2 eV, and can pull its centre too, which comes out at −3.37 eV, so neither is given as a value."]}, "run_times": {"this_property": ["Our DFT code, r²SCAN+rVV10 single point with density of states (10 atoms, 5×5×5 k-mesh, 10×10×10 k-mesh for the density of states): 17 s on 16 vCPUs (Intel Xeon)."]}}